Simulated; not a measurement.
{"formula": "BaPtO3", "space_group": "P6_3mc", "property": "electric field gradients and quadrupole couplings", "method": {"name": "r²SCAN", "program": "dft", "known_error": "In our tests on 74 crystals, 83 quadrupole couplings of various elements lay typically 10% from the measured ones, and within 25% four times in five, though small ones can be far off."}, "notes": ["The gradients are for atoms at rest. Vzz is the tensor's principal value of largest size. A coupling is the size of eQVzz/h, for the isotope's tabulated quadrupole moment Q (Stone, IAEA, INDC(NDS)-0833, 2021).", "Spin–orbit coupling is left out, which can move the gradients at and beside Pt. In our tests it moved some heavy elements' by next to nothing, and Bi's in Bi₂Se₃ by over half.", "The remaining notes are on the crystal's structure and ground state.", "In our tests on compounds of Rh, Ir, Pd, Pt or Au with oxygen or a halogen, the gap in r²SCAN was typically 30 to 50% narrower than HSE06's, which may itself be too wide.", "With spin–orbit coupling a gap in r²SCAN is usually too narrow, so it needn't be nearer the real one than the gap without."], "caution": "The crystal's structure or ground state is in some doubt; see the notes after the results.", "structure": {"cell": {"a": 5.703, "c": 5.557}, "sites": [["Ba", "2b", "1/3", "2/3", 0], ["Pt", "2a", 0, 0, 0.1271], ["O", "6c", 0.1502, 0.8498, 0.3757]], "relaxed_in": "r²SCAN", "starting_structure": "a calculated one from the Alexandria database"}, "values": {"sites": {"Ba": {"Vzz_1e21_V_per_m2": 8.05, "asymmetry": 0.0, "isotope": "137Ba", "quadrupole_coupling_size_MHz": 45.9, "highest_NQR_line_MHz": 23.0}, "Pt": {"Vzz_1e21_V_per_m2": null}, "O": {"Vzz_1e21_V_per_m2": -13.1, "asymmetry": 0.31, "Vzz_axis": "at right angles to c", "isotope": "17O", "quadrupole_coupling_size_MHz": 8.14, "highest_NQR_line_MHz": 2.4}}}, "ground_state": {"method": "r²SCAN", "program": "dft", "energy_above_hull_meV_per_atom": 23, "magnetic_order": "none"}, "notes_on_the_results": {"notes": ["In 10²¹ V/m², Vzz comes out as +5.64 (asymmetry 0.00) at Pt. That isn't given as a value, since it's what is left of large parts that cancel, on which our codes have disagreed.", "By Löwdin's projections, O's p orbital along the axis of Vzz holds 1.84 electrons, and the two across it 1.53 each on average. These counts move charge from anions to cations, so they compare only between sites with like neighbours, and to about 0.03 electron. In our tests such counts followed large changes of a gradient, but not always those of about 10%.", "The remaining notes are on the crystal's structure and ground state.", "The crystal lies 23 meV per atom above another structure of this formula, one built by analogy with a form of BaMnO₃, in space group P6_3cm."]}, "run_times": {"this_property": ["r²SCAN single point with electric field gradients (10 atoms, 7×7×7 k-mesh): 10 s on 4 vCPUs (AMD EPYC).", "r²SCAN single point (10 atoms, 7×7×7 k-mesh): 13 s on 4 vCPUs (AMD EPYC).", "Together these used 92 vCPU-seconds."]}}